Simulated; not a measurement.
{"formula": "BaAg2ThI8", "space_group": "P-1", "property": "orbital make-up of the electronic states", "method": {"name": "r²SCAN+rVV10, with Löwdin's projections of the states", "program": "our DFT code", "known_error": "In our tests on 61 crystals, our DFT code and VASP agreed within 0.05 eV on a centre and 1 point on a share nine times in ten, but another choice of orbitals often changes a share by 10 to 60% of itself, and typically moves a centre by 0.1 eV, or by 0.3 for an early metal's d and 0.7 for a metal's p."}, "notes": ["Our DFT code projects the states on free atoms' orbitals, made orthogonal by Löwdin's method, and our own script averages over energy, so counts and shares are approximate.", "A shell's centre is the mean energy of the middle 80% of its filled states, over all its element's atoms, and its marks are the means around their 10% and 90% points. Its count includes its share of the bonds, so a formally empty shell has one too.", "Energies are from the valence-band top, and states are counted down to −12 eV, or −17 for Ba 5p, Th 6d and I 5p. A shell may have gaps between its marks, so its centre is a mean and needn't be a level. Weight in a distant band can pull a mark far out, and the centre too.", "The shares of the highest filled and the lowest empty state are means over any states that are degenerate with them. Those within 0.3 eV can differ, since a flatter band nearby can outweigh that state.", "In reality the 5f states of Th are much changed by spin–orbit coupling and by correlation, which are left out, so their figures are only a rough guide.", "The rest of the states lies in shells that aren't named, such as most elements' outer s, or in no orbital, as between the atoms. Most metals' empty p shells aren't projected on, so their neighbours' counts and shares take in part of that weight.", "The empty d shell of Ba is projected on for the shares, and not for the counts.", "The d shells of Ba and Th are wide enough to take in part of the neighbours' states, so their weight in the filled states can be too high.", "The f shell of Th is empty in the free atom, so its count is mixed in from other states, and its weight in the filled states depends much on the projection.", "r²SCAN puts the empty f levels of Th too low, so their share of the lowest empty states can be too high.", "These states are calculated without spin–orbit coupling, which would split Ba 5p, I 5p, Th 5f and Th 6d.", "The remaining notes are on the crystal's structure and ground state.", "r²SCAN+rVV10 puts Cu's and Ag's filled d levels too high, so such a compound's gap is typically 1 to 2 eV too narrow, and can close."], "structure": {"cell": {"a": 7.378, "b": 7.646, "c": 9.752, "alpha": 70.6, "beta": 89.96, "gamma": 79.22}, "sites": [["Ag", "2i", 0.4891, 0.3251, 0.1828], ["Ba", "1a", 0, 0, 0], ["Th", "1b", 0, 0, 0.5], ["I", "2i", 0.0901, 0.2802, 0.2043], ["I", "2i", 0.1264, 0.2424, 0.661], ["I", "2i", 0.3858, 0.7568, 0.5305], ["I", "2i", 0.4363, 0.7374, 0.078]], "relaxed_in": "r²SCAN+rVV10", "starting_structure": "a calculated one from the Alexandria database"}, "values": {"filled_shells": {"Ag 4d": {"electrons_per_atom": 9.9, "centre_eV": -2.74, "lower_mark_eV": -3.6, "upper_mark_eV": -1.1}, "Ba 5p": {"electrons_per_atom": 6.0, "centre_eV": -12.96, "lower_mark_eV": -13.2, "upper_mark_eV": -11.9}, "Th 6d": {"electrons_per_atom": 2.3, "centre_eV": null, "lower_mark_eV": null, "upper_mark_eV": -1.4}, "Th 5f": {"electrons_per_atom": 0.6, "centre_eV": -1.45, "lower_mark_eV": -2.7, "upper_mark_eV": -0.7}, "I 5p": {"electrons_per_atom": 5.4, "centre_eV": -1.94, "lower_mark_eV": -3.4, "upper_mark_eV": -0.7}}, "shares_within_0.3_eV_of_the_valence_band_top_percent": {"I 5p": 72, "Ag 4d": 23, "Ba 5d": 1, "Th 5f": 1, "Th 6d": 1, "the rest": 3}, "shares_within_0.3_eV_of_the_conduction_band_bottom_percent": {"Th 5f": 69, "Th 6d": 15, "Ba 5d": 6, "I 5p": 3, "the rest": 6}, "shares_of_the_highest_filled_state_percent": {"I 5p": 76, "Ag 4d": 21, "Th 6d": 1, "the rest": 2}, "shares_of_the_lowest_empty_state_percent": {"Th 6d": 58, "Ba 5d": 19, "I 5p": 8, "the rest": 15}}, "ground_state": {"method": "r²SCAN+rVV10", "program": "our DFT code", "energy_above_hull_meV_per_atom": 57, "magnetic_order": "none"}, "notes_on_the_results": {"notes": ["Part of Th 6d lies far down, among the s bands, which pull its lower mark down to −11.2 eV, and can pull its centre too, which comes out at −3.36 eV, so neither is given as a value.", "The highest energy at which Ba 5p holds most of the states is −13.00 eV, and the next band begins 0.40 eV above that."]}, "run_times": {"this_property": ["Our DFT code, r²SCAN+rVV10 single point with density of states, 2 runs (12 atoms, 48 k-points, 384-point k-mesh for the density of states): 95 s to 2.5 min each on 16 vCPUs (Intel Xeon).", "Of these, the runs added for the analysis of the shells (methods run: r²SCAN+rVV10) used 39 vCPU-minutes.", "Of these, the runs added for the analysis of the band edges (methods run: r²SCAN+rVV10) used 25 vCPU-minutes.", "A calculation may also rest on runs that weren't added for it."]}}